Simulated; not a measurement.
{"formula": "Sc2Fe5AlB2", "space_group": "P4/mbm", "property": "magnetic ground state among collinear orders", "method": {"name": "r²SCAN", "program": "dft", "known_error": "On metals of V to Ni other than oxides and halides in our tests, it told rightly whether a magnet has a net moment or is an antiferromagnet in 82 of 96, made strong magnets' net moments 14% too large on average, and gave moments to 13 of 22 that have no magnetic order. Its competing phases and elements may have used any of our builds. Put on one zero, their energies agreed within 0.13 meV per atom in nine of ten, but about one magnetic run in fifty ended in another state."}, "notes": ["The moments are spins alone, and a site's is that within a sphere whose radius is about 0.4 of its atom's shortest bond.", "A label such as Fe1 counts that element's sites, in the structure's order.", "Moments that are too large can reverse the polarisation's sign, as they do in iron.", "r²SCAN puts the magnetic metals Cr, Fe and Co too low in energy beside many of their compounds, so one that has been made can seem unstable, most of all where that element is among its competing phases.", "In our tests r²SCAN made most magnetic metals' net moments too large, a few by over half. A weak moment can be several times too large, and even a large one may not be real."], "caution": "Some of these results are doubtful; see the notes after them.", "values": {"magnetic_order": "ferromagnetic", "kind_of_order_is_decided_in_this_method": true, "net_moment_μB_per_formula_unit": 7.63, "magnetisation_T": 0.74, "site_moments_μB": {"Sc": -0.38, "Fe1": 1.87, "Fe2": 2.0, "Al": -0.08, "B": -0.17}, "spin_polarisation_at_fermi_level_percent": -42, "list_of_orders": [{"order": "parallel spins", "energy_meV_per_magnetic_atom": 0}, {"order": "spins opposed in none of the Fe1–Fe2 pairs at 2.45 Å, none of the Fe2–Fe2 pairs at 2.90 Å and half of the Fe1–Fe1 pairs at 3.16 Å", "energy_meV_per_magnetic_atom": 16.8}, {"order": "spins opposed in none of the Fe1–Fe2 pairs at 2.45 Å, none of the Fe2–Fe2 pairs at 2.90 Å and all of the Fe1–Fe1 pairs at 3.16 Å", "energy_meV_per_magnetic_atom": 33}, {"order": "spins opposed in all of the Fe1–Fe2 pairs at 2.45 Å, all of the Fe2–Fe2 pairs at 2.90 Å and none of the Fe1–Fe1 pairs at 3.16 Å", "energy_meV_per_magnetic_atom": 165}]}, "structure": {"cell": {"a": 8.687, "c": 3.163}, "sites": [["Sc", "4g", 0.1787, 0.6787, 0], ["Fe", "2c", 0, 0.5, 0.5], ["Fe", "8j", 0.0663, 0.2262, 0.5], ["Al", "2a", 0, 0, 0], ["B", "4g", 0.381, 0.881, 0]], "relaxed_in": "r²SCAN", "starting_structure": "a calculated one from the Alexandria database"}, "ground_state": {"method": "r²SCAN", "program": "dft", "energy_above_hull_meV_per_atom": 159}, "notes_on_the_results": {"notes": ["By their coarse meshes of k-points, the list's energies can be several meV off.", "The polarisation is averaged over about 0.1 eV, and is negative since it favours the minority spin.", "The opposed moments on Sc are too small to count in the order's name, and over 0.5 μB they would make it ferrimagnetic.", "This is the lowest state found from 19 collinear starts. The list's distances and energies, per Fe, are from rougher runs with fewer k-points, on the structure relaxed from parallel spins. With the two compared states relaxed and with the full k-points, the best other state (spins opposed in none of the Fe1–Fe2 pairs at 2.45 Å, none of Fe2–Fe2 at 2.90 Å and all of Fe1–Fe1 at 3.16 Å) lies 12.0 meV per Fe higher. The list leaves out further states, from +81 up.", "The best other state, which lay at +33 meV per Fe in the rougher runs, has relaxed into a structure that differs from the ground state's by a strain of up to 3.9% and shifts of up to 0.03 Å. A start with parallel spins that is relaxed from there reaches no clearly lower form."]}}